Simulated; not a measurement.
{"formula": "In2O3", "space_group": "Ia-3", "property": "relaxed structure and ground state", "method": {"name": "vdW-DF2", "program": "VASP 6.6.1", "in_general": "The crystal is relaxed with density functional theory in VASP, a plane-wave PAW code, using vdW-DF2, a nonlocal van der Waals functional, with spin. DFT starts from a learned potential's guess (PET-MAD or PET-OMat) where that lies near the starting structure, and from the starting structure too where the guess goes far. A few collinear magnetic orders are tried wherever a moment survives, and the relaxation keeps the starting symmetry unless such an order lowers it. All this is at 0 K, for perfectly ordered crystals, without zero-point energy, spin–orbit coupling or a Hubbard U. VASP gives the energies, forces and stresses, and our own optimiser moves the atoms and the cell, with the stress corrected for the finite cutoff."}, "values": {"volume_Å3_per_atom": 14.32, "density_g_per_cm3": 6.44, "formation_energy_eV_per_atom": -1.718, "band_gap_eV": 0.62, "least_direct_gap_eV": 0.62, "magnetic_order": "none"}, "structure": {"cell": {"a": 10.465}, "sites": [["In", "8a", 0, 0, 0], ["In", "24d", 0.282, 0, 0.25], ["O", "48e", 0.0959, 0.1397, 0.6321]], "relaxed_in": "vdW-DF2", "starting_structure": "a measured one from the Crystallography Open Database", "before_relaxation": {"space_group": "Ia-3", "cell": {"a": 10.117}, "sites": [["In", "8a", 0, 0, 0], ["In", "24d", 0.2837, 0, 0.25], ["O", "48e", 0.0942, 0.1412, 0.6296]]}}, "measured": ["Measured at an unlisted temperature: a = 10.117 Å (Marezio, Acta Crystallographica, 1966; COD 2310009). The relaxed volume is 10.7% larger. In the measured cell, the relaxed fractional coordinates put every atom within 0.04 Å of its measured place."], "notes_on_the_results": {"notes": ["Relaxed In₂O₃: space group Ia-3, 40 atoms in the primitive cell, 14.32 Å³ per atom, 6.44 g/cm³", "Neighbours: In1 has 6 O at 2.25 Å [InO₆ octahedron, angles 81 to 99°]. In2 has 6 O (2 at 2.19, 2 at 2.28 and 2 at 2.30 Å). O has 4 In at 2.19 to 2.30 Å. The shortest In–In distance is 3.47 Å.", "Formation energy: −1.718 eV per atom, from tetragonal In (space group I4/mmm) and O₂ molecules.", "Magnetism: no moments survive from a start with parallel spins.", "Band gap (vdW-DF2): 0.62 eV, direct, at Γ. The valence bands are as high at a point near k = (0.27, 0.24, 0), to within 0.01 eV. Here k is in the reciprocal axes of the conventional cell."]}, "run_times": {"this_calculation": ["The learned potential PET-MAD, first guess at the structure, which DFT may not use (40 atoms): 16 s on 4 vCPUs (Intel Xeon).", "VASP, vdW-DF2 single point, 2 runs (40 atoms): 4.5 min (32 k-points) and 5.2 min (2×2×2 k-mesh, spin-polarised, light settings) on 32 vCPUs.", "The learned potential PET-OMat, finite-difference Hessian to precondition DFT's relaxation (40 atoms): 8 s on 4 vCPUs (AMD EPYC).", "VASP, vdW-DF2 relaxation (40 atoms, 3×3×3 k-mesh, 4 steps): 7.0 min on 32 vCPUs (AMD EPYC).", "VASP, vdW-DF2 single point with band energies (40 atoms, 32 k-points, bands at 70 k-points): 25 min on 32 vCPUs (Intel Xeon).", "Together these used 22 vCPU-hours."]}}